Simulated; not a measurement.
{"title": "On GaN(0001), with three F for every four top Ga atoms, one Ga atom takes 1 CH₃ in exchange for the surface's halide", "sort": "ligand exchange", "process": "A model of a step in thermal atomic layer etching. Materials and reagents are varied systematically, so this pair needn't be a known or workable etch.", "surface": "GaN(0001), with three F for every four top Ga atoms. The reacting atom is one of the top Ga atoms, chosen for its bonds to F. It starts with 3 N and 3 F as neighbours, of which no F is terminal.", "notation": "Each energy is that of its equation's right side less the left, so it's negative where energy is released. What isn't in square brackets is a gas.", "series": [{"series": "On fluorides and fluorinated surfaces, a metal atom takes 1 CH₃ in exchange for the surface's halide", "what_changes": "the surface", "here": "GaN(0001), with three F for every four top Ga atoms"}, {"series": "On GaN(0001), with three F for every four top Ga atoms, one Ga atom takes 1 of an anionic ligand in exchange for the surface's halide", "what_changes": "the ligand", "here": "CH₃"}, {"series": "On GaN(0001), with three F for every four top Ga atoms, one Ga atom takes one CH₃ after another", "what_changes": "their number", "here": 1}], "method": {"slab": "The slab was cut from the bulk crystal, with 4 bilayers, and H on three in four of the back's N atoms, which fills its bands. The lowest 2 bilayers and those H are held. A search with a learned potential then led to a lower form of its top, which DFT confirmed and relaxed. For this record DFT relaxed all but the 76 held atoms of the slab's 152 (Ga₆₄N₆₄H₁₂F₁₂), in a periodic cell of 12.71 by 12.71 Å at 120° (1.40 nm²) that is 30 Å high.", "dft": "Plane-wave PAW DFT in our DFT code, with a cutoff of 570 eV (around which the plane waves fade out), the Γ point alone, Gaussian smearing of 0.02 eV and a dipole correction. Each gas is one molecule in a box, at the same cutoff. Structures were converged on r²SCAN+rVV10's own forces, to 0.03 eV/Å unless a doubt says otherwise, by our optimiser, in which a learned potential only chooses the next point. Each energy is then a single point with a search for lower electronic states, magnetic ones included. The values in HSE06-D3(BJ), rev-vdW-DF2, RPBE and ωB97M-V are such single points on r²SCAN+rVV10's structures, and not those methods' own minima or saddles. RPBE has no dispersion term, so can put a state that dispersion binds, as it does a large adsorbed molecule, far too high.", "search": "Each changed surface was searched with the potential PET-MAD-S 1.6, learned from r²SCAN without spin, with D3(BJ) added, in 288 relaxations from random starts, short hot dynamics, ligands placed anew and hops of anions. Only forms in which every ligand is whole and bonded to the reacting atom, and no other metal atom has moved by over 1.6 Å, were counted. More starts were then made from these states' forms and their relatives' (with other ligands, or more or fewer, on this slab or a like one), and most were first relaxed and ranked with a second learned potential. Such a start led DFT to the given form of [the surface with 1 CH₃ on its Ga atom and 1 F fewer]. This record's counts and times leave out that ranking, and the starts that weren't kept. Molecules' shapes and spins were searched with the learned potential OrbMol-v2. DFT relaxed the lowest one or few of each, and its own lowest is given. A lower form may exist."}, "known_errors": ["This sort missed our check against the temperatures at which chlorosilanes and TiCl₄ begin to etch fluoride powders, which tests only an order. Over 17 cases, the energy of an atom's whole removal from one flat face in r²SCAN+rVV10 put 28 of 38 like pairs (74%) in the measured order, where the mark was 75% and chance gives 50%. Those cases rest on seven slabs, and no other ligand or sort of surface was tested.", "A search with twice the effort and another seed led DFT to a form of one of the changed surfaces over 0.1 eV lower in 11 of 46 repeated cases (by up to 1.33 eV). Those repeats were made without any deeper search. On halides, slabs with 1.5 to 2.1 times the atoms changed 12 cases' energies by 0.076 eV on average (2.1% of their mean size), and by at most 0.22. VASP, on the same structures and where it found the same total moments, changed 26 cases' energies by 0.035 eV on average (1.3% of their mean size), and by at most 0.18. A finer k-mesh changed 24 cases' energies by 0.007 eV on average (0.2% of their mean size), and by at most 0.08.", "With two or more ligands on the atom, one search alone can miss a far lower form. ", "Molecules and crystals passed our check of the changes between like cases, against measured or tabulated enthalpies, which include the vibrations that these energies lack. r²SCAN+rVV10's mean errors, with their shares of the enthalpies' mean size, were 0.17 eV (5%) for 19 sublimations of halides, 0.10 eV (9%) for 13 gaseous dimers and adducts, 0.31 eV (33%) for 9 gas reactions that each exchange two to four F for Cl (half of it from InF₃ alone) and 0.33 eV (35%) for 4 reactions that form gaseous acetylacetonates. In the first two groups its values mostly lie above the enthalpies. On r²SCAN+rVV10's structures the four shares were 4, 8, 50 and 52% in HSE06-D3(BJ); 11, 10, 39 and 46% in rev-vdW-DF2; 43, 42, 41 and 53% in RPBE; 4, 5, 35 and 24% in ωB97M-V.", "Energies are electronic ones, extrapolated to no smearing, with no zero-point, thermal or entropy terms and no spin–orbit coupling. They hold for this slab and coverage, and the slab's size wasn't varied for this case.", "These are differences between minima. No barrier was calculated, nor any decomposition of the ligands, and each gas is the one written molecule, though some would condense or form larger ones."], "doubts": ["The slab is undoped, so the field of the crystal's spontaneous polarisation isn't screened by carriers."], "values": [{"quantity": "energy to take up the last ligand from its acid", "definition": "[the starting surface] + CH₄ → [the surface with 1 CH₃ on its Ga atom and 1 F fewer] + HF", "eV": {"r²SCAN+rVV10": 0.88, "HSE06-D3(BJ)": 0.62, "rev-vdW-DF2": 0.75, "RPBE": 0.78, "ωB97M-V": 0.8}, "agreement": "The 4 methods with dispersion agree on the sign, and span 0.26 eV, or 30% of r²SCAN+rVV10's value. RPBE, without dispersion, has the same sign as r²SCAN+rVV10."}, {"quantity": "energy to take up the last ligand from another reagent", "definition": "[the starting surface] + Al(CH₃)₃ → [the surface with 1 CH₃ on its Ga atom and 1 F fewer] + AlF(CH₃)₂", "eV": {"r²SCAN+rVV10": -1.29, "HSE06-D3(BJ)": -1.42, "rev-vdW-DF2": -1.36, "RPBE": -1.28, "ωB97M-V": -1.32}, "agreement": "The 4 methods with dispersion agree on the sign, and span 0.13 eV, or 10% of r²SCAN+rVV10's value. RPBE, without dispersion, has the same sign as r²SCAN+rVV10."}], "notes": ["With 1 CH₃, 6 of the surface's own F have gone to new sites, and that state's energy includes this, on which the methods can differ much."], "states": {"about": "All of these are r²SCAN+rVV10's, unless a key names another method. An atom's number is its place in the cell, and a bonded neighbour is any atom within about 1.3 times the sum of the covalent radii. A slab's gap and edges are those of the whole thin slab at its k-points, surface states and underside included, so they aren't the material's own. The dipole is the whole cell's, and is positive where its positive end is on top. Numbers differ from state to state. Positions are those of the reacting atom, its ligands and their bonded neighbours, or of the atoms around a vacancy, with the vacuum along +z.", "each": [{"state": "the starting surface", "formula": "Ga₆₄N₆₄H₁₂F₁₂", "bonded_neighbours_Å": {"Ga127": "N107 1.98, N111 1.98, N100 1.99, F144 2.08, F147 2.12, F151 2.23"}, "bonds_that_tie_it_to_the_surface_Å": {"Ga127": [1.98, 1.98, 1.99, 2.08, 2.12, 2.23]}, "bader_charges_e": {"Ga127": 1.9}, "gap_eV": {"r²SCAN+rVV10": 2.46, "HSE06-D3(BJ)": 3.31}, "band_edges_from_the_vacuum_eV": {"r²SCAN+rVV10": {"highest_filled": -8.17, "lowest_empty": -5.71}, "HSE06-D3(BJ)": {"highest_filled": -8.77, "lowest_empty": -5.46}}, "dipole_e_Å": -3.0, "positions_Å": "N100 4.76 9.99 14.63; N107 3.06 7.34 14.71; N111 1.66 10.11 14.63; Ga127 3.17 9.15 15.49; F144 3.44 10.85 16.66; F147 4.53 8.06 16.69; F151 1.40 8.51 16.68"}, {"state": "the surface with 1 CH₃ on its Ga atom and 1 F fewer", "formula": "Ga₆₄CH₁₅N₆₄F₁₁", "other_starts_relaxed_by_dft_lie_higher_by_eV": [0.13, 0.13, 0.14, 0.14], "bonded_neighbours_Å": {"Ga127": "C152 1.95, N111 1.99, N107 2.00, N100 2.00"}, "bonds_that_tie_it_to_the_surface_Å": {"Ga127": [1.99, 2.0, 2.0]}, "ligands'_bonds_to_metal_atoms_Å": ["CH₃: C152–Ga127 1.95"], "rise_from_its_starting_place_Å": 0.09, "bader_charges_e": {"Ga127": 1.53, "C152": -0.44, "sum over the ligands": -0.33}, "gap_eV": {"r²SCAN+rVV10": 2.46, "HSE06-D3(BJ)": 3.25}, "band_edges_from_the_vacuum_eV": {"r²SCAN+rVV10": {"highest_filled": -8.12, "lowest_empty": -5.67}, "HSE06-D3(BJ)": {"highest_filled": -8.7, "lowest_empty": -5.44}}, "dipole_e_Å": -2.98, "positions_Å": "N100 4.77 10.12 14.78; N107 3.25 7.35 14.78; N111 1.61 10.07 14.78; Ga127 3.21 9.18 15.58; C152 3.20 9.12 17.52; H153 2.30 8.62 17.90; H154 3.22 10.13 17.92; H155 4.08 8.59 17.90"}, {"state": "CH₄", "formula": "CH₄", "bonded_neighbours_Å": {"H1": "C2 1.09"}, "bader_charges_e": {"H1": -0.01, "C2": 0.02}}, {"state": "HF", "formula": "HF", "bonded_neighbours_Å": {"H1": "F2 0.92"}, "bader_charges_e": {"H1": 0.72, "F2": -0.72}}, {"state": "Al(CH₃)₃", "formula": "AlC₃H₉", "bonded_neighbours_Å": {"Al1": "C2 1.95, C10 1.95, C6 1.95"}, "bader_charges_e": {"Al1": 2.35, "C10": -0.75}}, {"state": "AlF(CH₃)₂", "formula": "AlC₂H₆F", "bonded_neighbours_Å": {"Al1": "F2 1.66, C3 1.94, C7 1.94"}, "bader_charges_e": {"Al1": 2.41, "F2": -0.89, "C7": -0.77}}]}, "run_times": ["r²SCAN+rVV10 relaxation in our DFT code, with the learned potential PET-MAD choosing the steps, 6 runs (152 to 155 atoms): 86 to 491 s each on 16 vCPUs (AMD EPYC, AMD EPYC 9755, Intel Xeon).", "r²SCAN+rVV10 single point in our DFT code, with a search for lower electronic states, 6 runs (152 to 155 atoms): 85 to 232 s each on 16 vCPUs (AMD EPYC, AMD EPYC 9755, Intel Xeon, Intel Xeon 6975P-C).", "search for low forms with the learned potential PET-MAD and D3(BJ), 2 runs (152 to 155 atoms): 3,274 to 3,338 s each on 16 vCPUs (AMD EPYC, Intel Xeon).", "rev-vdW-DF2 single point in our DFT code, with a search for lower electronic states, 2 runs (152 to 155 atoms): 147 to 170 s each on 16 vCPUs (AMD EPYC 9755, Intel Xeon).", "RPBE single point in our DFT code, with a search for lower electronic states, 2 runs (152 to 155 atoms): 117 to 164 s each on 16 vCPUs (AMD EPYC 9755, Intel Xeon).", "HSE06-D3(BJ) single point in our DFT code, with a search for lower electronic states (152 atoms): 371 s on 16 vCPUs (AMD EPYC).", "ωB97M-V single point in our DFT code, with a search for lower electronic states (152 atoms): 1,435 s on 16 vCPUs (Intel Xeon).", "HSE06-D3(BJ) single point in our DFT code, with a search for lower electronic states (155 atoms): 29 s on one H100.", "ωB97M-V single point in our DFT code, with a search for lower electronic states (155 atoms): 53 s on one H100.", "search for a molecule's low forms with the learned potential OrbMol-v2, 4 runs (2 to 13 atoms): 12 to 18 s each on 8 vCPUs (AMD EPYC).", "r²SCAN+rVV10 relaxation of a molecule in our DFT code, with the learned potential OrbMol-v2 choosing the steps, 4 runs (2 to 13 atoms): 12 to 28 s each on 16 vCPUs (AMD EPYC).", "r²SCAN+rVV10 single point of a molecule in our DFT code, with a search for lower electronic states, 4 runs (2 to 13 atoms): 32 to 50 s each on 8 vCPUs (AMD EPYC).", "rev-vdW-DF2 single point of a molecule in our DFT code, with a search for lower electronic states, 4 runs (2 to 13 atoms): 18 to 33 s each on 8 vCPUs (AMD EPYC).", "RPBE single point of a molecule in our DFT code, with a search for lower electronic states, 4 runs (2 to 13 atoms): 9 to 19 s each on 8 vCPUs (AMD EPYC).", "HSE06-D3(BJ) single point of a molecule in our DFT code, with a search for lower electronic states, 4 runs (2 to 13 atoms): 19 to 41 s each on 8 vCPUs (AMD EPYC).", "ωB97M-V single point of a molecule in our DFT code, with a search for lower electronic states, 2 runs (2 to 5 atoms): 66 to 72 s each on 8 vCPUs (AMD EPYC).", "a run of our DFT code that needed more memory, 2 runs (10 to 13 atoms): 31 to 49 s each on 8 vCPUs (AMD EPYC).", "ωB97M-V single point of a molecule in our DFT code, with a search for lower electronic states, 2 runs (10 to 13 atoms): 19 s each on one H200."]}